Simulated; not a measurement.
{"title": "First ligand exchange, on hydroxylated β-Ga₂O₃(010), with 5.8 terminal OH and 5.8 bridging OH per nm²: Si₂Cl₆ binds at O–H and loses Cl as HCl", "sort": "first ligand exchange", "process": "Steps of this sort occur in a precursor's half-cycle of atomic layer deposition. These molecules and this surface are one of many combinations that were calculated for comparison, and need not be a working process.", "equation": "O–H* + Si₂Cl₆ → O–Si(SiCl₃)Cl₂* + HCl", "notation": "A star marks what is bound to the surface. SiCl₃ is trichlorosilyl.", "surface": "hydroxylated β-Ga₂O₃(010), with 5.8 terminal OH and 5.8 bridging OH per nm²", "molecules": ["Si₂Cl₆, hexachlorodisilane (HCDS)", "HCl, hydrogen chloride"], "series": [{"series": "on several surfaces: Si₂Cl₆ binds at X–H and loses Cl as HCl", "what_changes": "the surface", "here": "hydroxylated β-Ga₂O₃(010), with 5.8 terminal OH and 5.8 bridging OH per nm²"}, {"series": "on hydroxylated β-Ga₂O₃(010), with 5.8 terminal OH and 5.8 bridging OH per nm²: a precursor of Si binds at O–H and loses Cl as HCl", "what_changes": "the rest of the precursor", "here": "Si₂Cl₆"}], "method": {"slab": "The slab was cut from the bulk crystal, with 6 planes, of which the lowest 2 are held. Water was split on it, at places that were sought with the learned potential PET-MAD and ranked in r²SCAN+rVV10. Its back has the same ending, which is held too. The cell has r²SCAN+rVV10's own lattice constants. For this record DFT relaxed all but the 64 held atoms of the slab's 168 (Ga₄₈H₃₂O₈₈), in a periodic cell of 11.59 by 12.21 Å at 104° (1.37 nm²) that is 30 Å high.", "dft": "Plane-wave PAW DFT in our DFT code, with a cutoff of 540 eV (around which the plane waves fade out), the Γ point alone, Gaussian smearing of 0.01 eV and a dipole correction. Each gas is one molecule in a box, at the same cutoff. Structures were converged on r²SCAN+rVV10's own forces, to 0.03 eV/Å unless a doubt says otherwise, by our optimiser, in which a learned potential only chooses the next point. Each energy is then a single point with a search for lower electronic states, magnetic ones included. The values in HSE06-D3(BJ), rev-vdW-DF2, RPBE and ωB97M-V are such single points on r²SCAN+rVV10's structures, and not those methods' own minima or saddles. RPBE has no dispersion term, so can put a state that dispersion binds, as it does a large adsorbed molecule, far too high.", "search": "Paths were searched with the potential PET-MAD (PET-MAD-S 1.6, learned from r²SCAN without spin), with D3(BJ) added. From 22 choices of reacting atoms it relaxed 224 poses with the bonds half made, tried to climb from 42 of them to saddles, and drove the bonds from 20 other starts, and found 11 paths, repeats included. The choices were of these sorts: at an OH bonded to one Ga, with that group's own hydrogen; at an OH bonded to one Ga, with the proton of a neighbour, an OH bonded to one Ga; at an OH bonded to one Ga, with the proton of a neighbour, an OH bonded to two Ga. A second learned potential made 173 further searches for saddles and relaxed 200 poses of the adsorbed gas. The path that is given began as the second potential's proposal. 6 of the lowest paths were then tried in DFT. The record gives one that runs downhill from the gas if there is one, and otherwise the lowest, preferring those without side reactions. Each saddle has a negative curvature in DFT, and was followed down on both sides. A lower path, or another reaction altogether, may exist. Any barrier between the gas and the path's start wasn't searched for in DFT.", "zero_point_terms": "They are harmonic, from the vibrations of 11 atoms at and around the reacting bonds, with all the others held. Each is for r²SCAN+rVV10's own states, and needn't suit a method whose value is between others. ", "warnings": "The optimiser's points go through the program's interface for dynamics, which can warn of a trajectory's energy whenever the search jumps to an unrelated structure. A real change of electronic state at a given structure shows against its single point, and is then listed as a doubt."}, "known_errors": ["This sort of step missed our check against measurements. Against 4 measured apparent activation energies, of silanes with silica's OH and of water with Al–CH₃, with zero-point terms added, r²SCAN+rVV10 was off by 0.27 eV on average (31% of their mean size), and too low in 2. On the same structures the error was 0.26 eV (30%) in HSE06-D3(BJ), 0.28 eV (33%) in rev-vdW-DF2, 0.48 eV (56%) in RPBE. Of 5 differences over 0.3 eV between those cases, r²SCAN+rVV10 had the right sign in 3, and was off by 0.45 eV (55%) on average. One reference was measured in supercritical CO₂, and one is our slope through two measured rates. No barrier of a metal precursor, or on a nitride, was checked. As a rough test of energies, one molecule's ligand exchanges in r²SCAN+rVV10 released this share of a whole cycle's measured heat, which includes the film's condensation: 72% for Al₂O₃.", "In 97 random steps of this kind, searched with one potential, a second search with twice the tries found a path more than 0.1 eV lower, or one with no barrier, in 16, where barriers averaged 0.9 eV. Three slower ones hadn't ended, and neither search can find a mechanism that wasn't among its routes.", "On our structures, mostly of non-metals, VASP's single points repeated 133 of r²SCAN+rVV10's barriers to 0.008 eV on average (1% of their mean size), and 159 reaction energies to 0.012 eV (1%). A finer k-mesh moved such values by under 0.01 eV on average (under 1%), and by 0.17 eV at most.", "Energies are electronic ones, extrapolated to no smearing, with no zero-point, thermal or entropy terms and no spin–orbit coupling. They hold for this slab and coverage, and the slab's size wasn't varied for this case."], "doubts": ["Some of these results are doubtful; see the notes after them."], "reacting_bonds": {"site_and_mechanism": "at an OH bonded to one Ga, with that group's own hydrogen", "bonds_to_form": ["H163–Cl175", "Si169–O157"], "bonds_to_break": ["O157–H163", "Si169–Cl175"]}, "outcome": "Two saddles were found on the path. The path's largest rise is from the path's end to the products apart.", "values": [{"quantity": "barrier", "definition": "The energy of saddle 1 less that of the path's start. It's the path's largest rise from a minimum to a later saddle.", "eV": {"r²SCAN+rVV10": 0.1, "HSE06-D3(BJ)": 0.11, "rev-vdW-DF2": 0.11, "RPBE": 0.12, "ωB97M-V": 0.09}, "agreement": "The slab's 4 methods with dispersion span 0.02 eV.", "zero_point_term_to_add_eV": {"r²SCAN+rVV10": -0.02}}, {"quantity": "saddle's energy from the gas", "definition": "The energy of saddle 1 less that of the reactants apart. It's negative where the saddle lies below the gas's level.", "eV": {"r²SCAN+rVV10": -0.78, "HSE06-D3(BJ)": -0.88, "rev-vdW-DF2": -0.51, "RPBE": 1.11, "ωB97M-V": -0.94}, "agreement": "The slab's 4 methods with dispersion agree on the sign, and span 0.43 eV, or 55% of r²SCAN+rVV10's value. RPBE, without dispersion, has the opposite sign to r²SCAN+rVV10.", "zero_point_term_to_add_eV": {"r²SCAN+rVV10": -0.01}}, {"quantity": "reverse barrier", "definition": "The energy of saddle 1 less that of the path's end. It's the largest such rise on the way back from the path's end.", "eV": {"r²SCAN+rVV10": 0.41, "HSE06-D3(BJ)": 0.41, "rev-vdW-DF2": 0.44, "RPBE": 0.4, "ωB97M-V": 0.3}, "agreement": "The slab's 4 methods with dispersion span 0.14 eV, or 34% of r²SCAN+rVV10's value.", "zero_point_term_to_add_eV": {"r²SCAN+rVV10": 0.07}}, {"quantity": "largest rise", "definition": "Each method's own largest rise from one state to a later one, between the reactants and the products, among the states that it calculated. In r²SCAN+rVV10 it's from the path's end to the products apart.", "eV": {"r²SCAN+rVV10": 0.34, "HSE06-D3(BJ)": 0.31, "rev-vdW-DF2": 0.32, "RPBE": 1.11, "ωB97M-V": 0.26}, "agreement": "The slab's 4 methods with dispersion span 0.08 eV, or 24% of r²SCAN+rVV10's value.", "zero_point_term_to_add_eV": {"r²SCAN+rVV10": -0.04}}, {"quantity": "adsorption energy", "definition": "The energy of the path's start less that of the reactants apart. It's negative where the gas binds. In that state O157–Si169 formed already, though none of the step's bonds has parted. Only places near the reacting sites were searched.", "eV": {"r²SCAN+rVV10": -0.88, "HSE06-D3(BJ)": -0.99, "rev-vdW-DF2": -0.62, "RPBE": 0.99, "ωB97M-V": -1.03}, "agreement": "The slab's 4 methods with dispersion agree on the sign, and span 0.41 eV, or 47% of r²SCAN+rVV10's value. RPBE, without dispersion, has the opposite sign to r²SCAN+rVV10.", "zero_point_term_to_add_eV": {"r²SCAN+rVV10": 0.01}}, {"quantity": "reaction energy", "definition": "The energy of the products apart less that of the reactants apart. It's negative where the step releases energy. The surface after was relaxed from this path's end, and may not be in its lowest form.", "eV": {"r²SCAN+rVV10": -0.85, "HSE06-D3(BJ)": -0.98, "rev-vdW-DF2": -0.64, "RPBE": 0.54, "ωB97M-V": -0.98}, "agreement": "The slab's 4 methods with dispersion agree on the sign, and span 0.34 eV, or 40% of r²SCAN+rVV10's value. RPBE, without dispersion, has the opposite sign to r²SCAN+rVV10.", "zero_point_term_to_add_eV": {"r²SCAN+rVV10": -0.12}}, {"quantity": "reaction energy before anything leaves", "definition": "The energy of the path's end less that of the reactants apart.", "eV": {"r²SCAN+rVV10": -1.19, "HSE06-D3(BJ)": -1.29, "rev-vdW-DF2": -0.95, "RPBE": 0.71, "ωB97M-V": -1.24}, "agreement": "The slab's 4 methods with dispersion agree on the sign, and span 0.34 eV, or 29% of r²SCAN+rVV10's value. RPBE, without dispersion, has the opposite sign to r²SCAN+rVV10.", "zero_point_term_to_add_eV": {"r²SCAN+rVV10": -0.08}}, {"quantity": "desorption energy of what leaves", "definition": "The energy of the products apart less that of the path's end. It includes the surface's relaxation afterwards, and no barrier to it was searched for.", "eV": {"r²SCAN+rVV10": 0.34, "HSE06-D3(BJ)": 0.31, "rev-vdW-DF2": 0.32, "RPBE": -0.17, "ωB97M-V": 0.26}, "agreement": "The slab's 4 methods with dispersion agree on the sign, and span 0.08 eV, or 24% of r²SCAN+rVV10's value. RPBE, without dispersion, has the opposite sign to r²SCAN+rVV10.", "zero_point_term_to_add_eV": {"r²SCAN+rVV10": -0.04}}], "rate_constants": {"about": "log₁₀ of rates in s⁻¹ over one saddle at one site, by harmonic transition-state theory. Each takes its method's energies, and r²SCAN+rVV10's quantum vibrations of the atoms that the zero-point terms cover, with those under 50 cm⁻¹ raised to that. The spread is that of the methods with dispersion. It isn't the whole error, since tunnelling, other paths, anharmonic motion and the other atoms' entropy are left out. None is given where a barrier is too low for the theory, or from a molecule that the method binds by under 3kT. They haven't been checked against measurements, and aren't rates of growth or etching.", "tables": [{"of": "From the gas over saddle 1. It's for a free site and an ideal gas at 1 Torr, and holds while adsorbed molecules mostly desorb again. None is given where they would mostly fill the site. ", "rates": [{"celsius": 200, "log10_per_second": {"r²SCAN+rVV10": null, "HSE06-D3(BJ)": null, "rev-vdW-DF2": 4.0, "RPBE": -13.4, "ωB97M-V": null}}, {"celsius": 300, "log10_per_second": {"r²SCAN+rVV10": null, "HSE06-D3(BJ)": null, "rev-vdW-DF2": 3.1, "RPBE": -11.2, "ωB97M-V": null}}, {"celsius": 400, "log10_per_second": {"r²SCAN+rVV10": null, "HSE06-D3(BJ)": null, "rev-vdW-DF2": 2.5, "RPBE": -9.6, "ωB97M-V": null}}]}, {"of": "From the path's start over saddle 1. The molecule can desorb instead, so this doesn't rank gases by how readily they react. Another stretch of the step rises by more than this barrier, so the whole step can be slower.", "rates": [{"celsius": 100, "log10_per_second": {"r²SCAN+rVV10": 11.5, "HSE06-D3(BJ)": 11.3, "rev-vdW-DF2": 11.3, "RPBE": null, "ωB97M-V": 11.6}, "spread_in_decades": 0.3}, {"celsius": 200, "log10_per_second": {"r²SCAN+rVV10": 11.7, "HSE06-D3(BJ)": 11.6, "rev-vdW-DF2": 11.6, "RPBE": null, "ωB97M-V": 11.8}, "spread_in_decades": 0.2}, {"celsius": 300, "log10_per_second": {"r²SCAN+rVV10": 11.8, "HSE06-D3(BJ)": 11.7, "rev-vdW-DF2": 11.8, "RPBE": null, "ωB97M-V": 11.9}, "spread_in_decades": 0.2}, {"celsius": 400, "log10_per_second": {"r²SCAN+rVV10": 11.9, "HSE06-D3(BJ)": 11.9, "rev-vdW-DF2": 11.9, "RPBE": null, "ωB97M-V": 12.0}, "spread_in_decades": 0.1}]}, {"of": "Backwards from the path's end over saddle 1. The molecule can desorb instead, so this doesn't rank gases by how readily they react.", "rates": [{"celsius": 100, "log10_per_second": {"r²SCAN+rVV10": 5.7, "HSE06-D3(BJ)": 5.7, "rev-vdW-DF2": 5.3, "RPBE": null, "ωB97M-V": 7.1}, "spread_in_decades": 1.8}, {"celsius": 200, "log10_per_second": {"r²SCAN+rVV10": 7.0, "HSE06-D3(BJ)": 7.1, "rev-vdW-DF2": 6.8, "RPBE": null, "ωB97M-V": 8.2}, "spread_in_decades": 1.4}, {"celsius": 300, "log10_per_second": {"r²SCAN+rVV10": 8.0, "HSE06-D3(BJ)": 8.0, "rev-vdW-DF2": 7.7, "RPBE": null, "ωB97M-V": 8.9}, "spread_in_decades": 1.2}, {"celsius": 400, "log10_per_second": {"r²SCAN+rVV10": 8.6, "HSE06-D3(BJ)": 8.6, "rev-vdW-DF2": 8.4, "RPBE": null, "ωB97M-V": 9.4}, "spread_in_decades": 1.0}]}]}, "notes": ["A separate search over sites and conformers found no product of this equation alone that lies more than 0.05 eV below this path's."], "states": {"about": "All of these are r²SCAN+rVV10's, unless a key names another method. An atom's number is its place in the cell, and a bonded neighbour is any atom within about 1.3 times the sum of the covalent radii, which at a saddle can be a mere contact. Energies count from the surface before the step, with any arriving gas far away. An imaginary wavenumber is from DFT's curvature along a direction that the optimiser's model gave, so its size is a lower limit. Stiff vibrations are the harmonic ones above 1300 cm⁻¹, of the atoms around the reacting bonds alone. Bader's charges are left out where their basins were doubtful, and on a slab with covalent bonds between like atoms, where their signs can mislead. Löwdin's are on another scale, and are too positive by the electrons that their orbitals miss, as their mean shows. A slab's gap and edges are those of the whole thin slab at its k-points, surface states and underside included, so they aren't the material's own. Where a molecule has no bound empty level, its LUMO is a state of its box. The dipole is the whole cell's, and is positive where its positive end is on top.", "in_order": [{"state": "the surface before the step", "is": "a minimum", "lengths_Å": {"O157–H163": 0.97}, "stiff_vibrations_per_cm": [3590], "bonded_neighbours_Å": {"O157": "H163 0.97, Ga141 1.81", "H163": "O157 0.97"}, "bader_charges_e": {"O157": -1.27, "H163": 0.62}, "loewdin_charges_e": {"O157": -0.75, "H163": 0.41, "mean of all atoms": 0.03}, "gap_eV": {"r²SCAN+rVV10": 3.46, "HSE06-D3(BJ)": 4.69}, "band_edges_from_the_vacuum_eV": {"r²SCAN+rVV10": {"highest_filled": -6.92, "lowest_empty": -3.46}, "HSE06-D3(BJ)": {"highest_filled": -7.78, "lowest_empty": -3.09}}, "dipole_e_Å": -0.04}, {"state": "the arriving gas", "is": "a molecule of Si₂Cl₆", "lengths_Å": {"Si169–Cl175": 2.03}, "bonded_neighbours_Å": {"Si169": "Cl176 2.03, Cl174 2.03, Cl175 2.03, Si171 2.33", "Cl175": "Si169 2.03"}, "bader_charges_e": {"Si169": 2.27, "Cl175": -0.76}, "loewdin_charges_e": {"Si169": 0.91, "Cl175": -0.2, "mean of all atoms": 0.08}, "homo_lumo_gap_eV": {"r²SCAN+rVV10": 6.07, "HSE06-D3(BJ)": 6.81}}, {"state": "the path's start", "is": "a minimum", "energy_eV": -0.88, "lengths_Å": {"H163–Cl175": 2.31, "Si169–O157": 1.88, "O157–H163": 0.98, "Si169–Cl175": 2.3}, "stiff_vibrations_per_cm": [3583], "bonded_neighbours_Å": {"O157": "H163 0.98, Ga141 1.85, Si169 1.88", "H163": "O157 0.98", "Si169": "O159 1.85, O157 1.88, Cl174 2.14, Cl176 2.25, Cl175 2.30, Si171 2.38", "Cl175": "Si169 2.30"}, "bader_charges_e": {"O157": -1.38, "H163": 0.64, "Si169": 2.62, "Cl175": -0.76, "sum over the atoms from the gas": 0.01}, "loewdin_charges_e": {"O157": -0.65, "H163": 0.41, "Si169": 1.04, "Cl175": -0.38, "mean of all atoms": 0.03}, "gap_eV": {"r²SCAN+rVV10": 2.1, "HSE06-D3(BJ)": 2.91}, "dipole_e_Å": -1.25, "other_bonds_since_the_reactants": "O159–Si169 formed"}, {"state": "saddle 1", "is": "a saddle", "energy_eV": -0.78, "lengths_Å": {"H163–Cl175": 2.02, "Si169–O157": 1.79, "O157–H163": 1.0, "Si169–Cl175": 2.73}, "angles_deg": {"O157–H163–Cl175": 132, "Si169–Cl175–H163": 53, "H163–O157–Si169": 102, "Cl175–Si169–O157": 73}, "imaginary_wavenumber_per_cm": 85, "stiff_vibrations_per_cm": [3125], "bonded_neighbours_Å": {"O157": "H163 1.00, Si169 1.79, Ga141 1.85", "H163": "O157 1.00", "Si169": "O157 1.79, O159 1.87, Cl174 2.15, Cl176 2.16, Si171 2.36", "Cl175": "none"}, "bader_charges_e": {"O157": -1.43, "H163": 0.64, "Si169": 2.48, "Cl175": -0.72}, "loewdin_charges_e": {"O157": -0.66, "H163": 0.39, "Si169": 1.07, "Cl175": -0.51, "mean of all atoms": 0.03}, "gap_eV": {"r²SCAN+rVV10": 2.42, "HSE06-D3(BJ)": 3.25}, "dipole_e_Å": -1.1, "other_bonds_since_the_reactants": "O159–Si169 formed"}, {"state": "intermediate 1", "is": "a minimum", "energy_eV": -1.21, "lengths_Å": {"H163–Cl175": 1.81, "Si169–O157": 1.74, "O157–H163": 1.06, "Si169–Cl175": 3.76}, "other_bonds_since_the_reactants": "O159–Si169 formed"}, {"state": "saddle 2", "is": "a saddle", "energy_eV": -1.18, "lengths_Å": {"H163–Cl175": 1.48, "Si169–O157": 1.69, "O157–H163": 1.32, "Si169–Cl175": 3.64}, "angles_deg": {"O157–H163–Cl175": 175, "Si169–Cl175–H163": 29, "H163–O157–Si169": 109, "Cl175–Si169–O157": 47}, "imaginary_wavenumber_per_cm": 197, "bonded_neighbours_Å": {"O157": "Si169 1.69, Ga141 1.85", "H163": "Cl175 1.48", "Si169": "O157 1.69, O159 1.84, Cl176 2.14, Cl174 2.22, Si171 2.36", "Cl175": "H163 1.48"}, "bader_charges_e": {"O157": -1.46, "H163": 0.51, "Si169": 2.5, "Cl175": -0.58}, "loewdin_charges_e": {"O157": -0.72, "H163": 0.28, "Si169": 1.12, "Cl175": -0.32, "mean of all atoms": 0.03}, "gap_eV": {"r²SCAN+rVV10": 3.26, "HSE06-D3(BJ)": 4.13}, "dipole_e_Å": -0.78, "other_bonds_since_the_reactants": "O159–Si169 formed"}, {"state": "the path's end", "is": "a minimum", "energy_eV": -1.19, "lengths_Å": {"H163–Cl175": 1.37, "Si169–O157": 1.67, "O157–H163": 1.54, "Si169–Cl175": 3.73}, "stiff_vibrations_per_cm": [1825], "bonded_neighbours_Å": {"O157": "Si169 1.67, Ga141 1.83", "H163": "Cl175 1.37", "Si169": "O157 1.67, O159 1.85, Cl176 2.14, Cl174 2.22, Si171 2.36", "Cl175": "H163 1.37"}, "bader_charges_e": {"O157": -1.48, "H163": 0.45, "Si169": 2.54, "Cl175": -0.48}, "loewdin_charges_e": {"O157": -0.75, "H163": 0.26, "Si169": 1.12, "Cl175": -0.22, "mean of all atoms": 0.03}, "gap_eV": {"r²SCAN+rVV10": 3.21, "HSE06-D3(BJ)": 4.08}, "dipole_e_Å": -0.77, "other_bonds_since_the_reactants": "O159–Si169 formed"}, {"state": "the surface after the step", "is": "a minimum", "lengths_Å": {"Si169–O157": 1.65}, "bonded_neighbours_Å": {"O157": "Si169 1.65, Ga141 1.82, Ga143 2.10", "Si169": "O157 1.65, O159 1.80, Cl176 2.08, Cl174 2.32, Si171 2.34"}, "loewdin_charges_e": {"O157": -0.74, "Si169": 1.16, "mean of all atoms": 0.03}, "gap_eV": {"r²SCAN+rVV10": 3.41, "HSE06-D3(BJ)": 4.31}, "band_edges_from_the_vacuum_eV": {"r²SCAN+rVV10": {"highest_filled": -7.43, "lowest_empty": -4.02}, "HSE06-D3(BJ)": {"highest_filled": -7.98, "lowest_empty": -3.66}}, "dipole_e_Å": -0.47, "other_bonds_since_the_reactants": "Ga143–O157 and O159–Si169 formed"}, {"state": "the leaving gas", "is": "a molecule of HCl", "lengths_Å": {"H163–Cl175": 1.28}, "stiff_vibrations_per_cm": [2972], "bonded_neighbours_Å": {"H163": "Cl175 1.28", "Cl175": "H163 1.28"}, "bader_charges_e": {"H163": 0.29, "Cl175": -0.29}, "loewdin_charges_e": {"H163": 0.28, "Cl175": -0.19, "mean of all atoms": 0.05}, "homo_lumo_gap_eV": {"r²SCAN+rVV10": 7.77, "HSE06-D3(BJ)": 8.29}}]}, "structures": {"about": "Positions in Å of the reacting groups and the atoms that hold them, with the vacuum along +z. The slab is periodic in its plane, so two bonded atoms may be printed a cell apart. The minima and saddles are r²SCAN+rVV10's.", "the path's start": "Ga141 1.28 12.89 15.76; O157 0.96 11.93 17.30; O159 -1.51 11.59 17.37; H163 1.40 11.06 17.33; Si169 -0.28 11.91 18.71; Cl170 -3.25 12.92 20.80; Si171 -1.94 11.39 20.34; Cl172 -3.18 9.87 19.60; Cl173 -1.19 10.69 22.10; Cl174 1.30 12.41 20.08; Cl175 0.26 9.68 18.79; Cl176 -0.80 14.10 18.45", "saddle 1": "Ga141 1.28 12.90 15.72; O157 0.94 11.92 17.25; O159 -1.48 11.59 17.39; H163 1.28 10.98 17.32; Si169 -0.18 12.02 18.65; Cl170 -2.82 12.40 21.08; Si171 -1.52 11.01 20.32; Cl172 -2.74 9.54 19.51; Cl173 -0.51 10.18 21.87; Cl174 1.49 12.47 19.94; Cl175 0.76 9.45 18.53; Cl176 -0.84 14.07 18.55", "saddle 2": "Ga141 1.29 12.86 15.75; O157 0.80 11.94 17.28; O159 -1.60 11.74 17.37; H163 1.29 10.82 17.76; Si169 -0.31 12.57 18.39; Cl170 -2.25 12.42 21.35; Si171 -0.87 11.32 20.31; Cl172 -1.83 9.56 19.80; Cl173 0.65 10.87 21.57; Cl174 1.32 13.71 19.37; Cl175 1.71 9.55 18.37; Cl176 -1.50 14.35 18.35", "the path's end": "Ga141 1.29 12.85 15.76; O157 0.80 11.95 17.27; O159 -1.60 11.73 17.38; H163 1.35 10.63 17.86; Si169 -0.28 12.57 18.38; Cl170 -2.26 12.42 21.33; Si171 -0.86 11.33 20.31; Cl172 -1.78 9.55 19.80; Cl173 0.66 10.90 21.58; Cl174 1.35 13.71 19.38; Cl175 1.73 9.44 18.41; Cl176 -1.47 14.36 18.35"}, "notes_on_the_results": {"doubts": ["Off the path, the search met a minimum at -1.36 eV in r²SCAN+rVV10, in which bonds have already changed (O159–H163 formed, and O157–H163 parted). So there may be an easier way, and no value counts from it."]}, "run_times": ["search for the step's paths with the learned potential PET-MAD and D3(BJ) (176 atoms): 11,458 s on 16 vCPUs (AMD EPYC).", "first guesses at the step's saddles with the learned potential PET-MAD and D3(BJ) (176 atoms): 653 s on 16 vCPUs (AMD EPYC).", "searches for saddles and their ends with a learned potential, and not DFT, 3 runs (176 atoms): 27 to 698 s each on one shared H100.", "turning groups about their bonds, with no energies: 6 s on 4 vCPUs (AMD EPYC).", "relaxations with a learned potential, and not DFT, 2 runs (174 to 176 atoms): 39 s each on one shared H100.", "checks of the proposed structures with the learned potential PET-MAD and D3(BJ), 2 runs (176 atoms): 46 to 528 s each on 8 vCPUs (AMD EPYC).", "r²SCAN+rVV10 relaxation in our DFT code, with the learned potential PET-MAD choosing the steps, 8 runs (168 to 176 atoms): 45 to 153 s each on 16 vCPUs (AMD EPYC, Intel Xeon).", "r²SCAN+rVV10 single point in our DFT code, with a search for lower electronic states, 13 runs (168 to 176 atoms): 70 to 346 s each on 16 vCPUs (AMD EPYC, AMD EPYC 9R45, Intel Xeon, Intel Xeon 6975P-C, Intel Xeon Platinum 8259CL).", "r²SCAN+rVV10 relaxation of a molecule in our DFT code, with the learned potential PET-MAD choosing the steps, 2 runs (2 to 8 atoms): 18 to 27 s each on 8 vCPUs (AMD EPYC, Intel Xeon).", "r²SCAN+rVV10 single point of a molecule in our DFT code, with a search for lower electronic states, 2 runs (2 to 8 atoms): 25 to 52 s each on 8 vCPUs (AMD EPYC, Intel Xeon).", "r²SCAN+rVV10 search for saddles and their ends in our DFT code, with the learned potential PET-MAD choosing the steps, 2 runs (176 atoms): 1,493 to 3,302 s each on 16 vCPUs (AMD EPYC, Intel Xeon).", "search for the lowest product with the learned potential PET-MAD and D3(BJ) (176 atoms): 662 s on 16 vCPUs (AMD EPYC).", "rev-vdW-DF2 single point of a molecule in our DFT code, with a search for lower electronic states, 2 runs (2 to 8 atoms): 10 to 36 s each on 8 vCPUs (AMD EPYC, Intel Xeon).", "RPBE single point of a molecule in our DFT code, with a search for lower electronic states, 2 runs (2 to 8 atoms): 14 to 17 s each on 8 vCPUs (Intel Xeon).", "HSE06-D3(BJ) single point of a molecule in our DFT code, with a search for lower electronic states (8 atoms): 10 s on one H200.", "ωB97M-V single point of a molecule in our DFT code, with a search for lower electronic states (8 atoms): 16 s on one H200.", "HSE06-D3(BJ) single point of a molecule in our DFT code, with a search for lower electronic states (2 atoms): 21 s on 8 vCPUs (Intel Xeon).", "ωB97M-V single point of a molecule in our DFT code, with a search for lower electronic states (2 atoms): 93 s on 8 vCPUs (Intel Xeon).", "rev-vdW-DF2 single point in our DFT code, with a search for lower electronic states, 2 runs (168 to 176 atoms): 69 to 70 s each on 16 vCPUs (AMD EPYC).", "RPBE single point in our DFT code, with a search for lower electronic states, 2 runs (168 to 176 atoms): 48 to 55 s each on 16 vCPUs (AMD EPYC).", "HSE06-D3(BJ) single point in our DFT code, with a search for lower electronic states (168 atoms): 19 s on one H200.", "ωB97M-V single point in our DFT code, with a search for lower electronic states (168 atoms): 32 s on one H200.", "rev-vdW-DF2 single points on 5 structures in our DFT code, with a search for lower electronic states (176 atoms): 350 s on 16 vCPUs (AMD EPYC).", "RPBE single points on 5 structures in our DFT code, with a search for lower electronic states (176 atoms): 185 s on 16 vCPUs (AMD EPYC).", "HSE06-D3(BJ) single points on 5 structures in our DFT code, with a search for lower electronic states (176 atoms): 87 s on one H100.", "ωB97M-V single points on 5 structures in our DFT code, with a search for lower electronic states (176 atoms): 231 s on one H100.", "r²SCAN+rVV10 force constants by finite differences in our DFT code, 7 runs (168 to 176 atoms): 497 to 1,378 s each on 16 vCPUs (AMD EPYC, Intel Xeon).", "r²SCAN+rVV10 force constants by finite differences in our DFT code, 2 runs (2 to 8 atoms): 20 to 246 s each on 8 vCPUs (AMD EPYC, Intel Xeon).", "HSE06-D3(BJ) single point in our DFT code, with a search for lower electronic states (176 atoms): 378 s on 16 vCPUs (AMD EPYC).", "ωB97M-V single point in our DFT code, with a search for lower electronic states (176 atoms): 1,433 s on 16 vCPUs (AMD EPYC)."]}